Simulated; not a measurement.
{"formula": "KBi2CuS4", "space_group": "Cmc2_1", "property": "infrared spectrum", "method": {"name": "r²SCAN, from the harmonic vibrations at Γ and the Born charges", "program": "dft", "known_error": "In our tests of r²SCAN on 200 measured infrared and Raman lines of 41 crystals, half of the frequencies were within 1.6% and nine in ten within 7%, soft ones worst, but no intensity was compared with a measurement."}, "notes": ["By symmetry, the optical modes are 8A2, seen in Raman spectra alone; and 15A1 + 7B1 + 15B2, seen in both Raman and infrared spectra.", "Only a few kinds of bond are examined in naming a mode's motion, so it may also stretch others.", "The lines are at their harmonic, transverse frequencies. Stability away from Γ wasn't calculated. Intensities are areas, averaged over directions and for a mole of the formula as it's written. A relative one has the largest as 100, and is null where symmetry forbids the line. Brackets give the direction of the field that is absorbed. Only the main shares of the kinetic energy are given.", "r²SCAN can greatly overstate the polar distortion of a salt of Pb or Bi, and the frequencies and the static permittivity may then be well off.", "The remaining notes are on the crystal's structure and ground state.", "The ground state's two gaps alone don't show whether spin–orbit coupling has inverted the bands.", "r²SCAN puts Cu's and Ag's filled d levels too high, so such a compound's gap is typically 0.6 to 1.1 eV too narrow, and can close.", "With spin–orbit coupling a gap in r²SCAN is usually too narrow, unless the bands are inverted, so it needn't be nearer the real one than the gap without."], "caution": "Some of these results are doubtful; see the notes after them.", "values": {"infrared_active_lines": 37, "strongest_line_cm-1": 44, "its_intensity_km_per_mol": 1069, "total_intensity_km_per_mol": 5487, "highest_polar_longitudinal_frequency_cm-1": 279, "lines": [{"frequency_cm-1": 23, "symmetry": "A2", "relative_intensity": null, "raman_active": true, "kinetic_energy": "Bi 93%"}, {"frequency_cm-1": 27, "symmetry": "A1 (∥ c)", "relative_intensity": 0, "raman_active": true, "kinetic_energy": "Bi 80%, S 16%"}, {"frequency_cm-1": 44, "symmetry": "B1 (∥ a)", "relative_intensity": 100, "raman_active": true, "kinetic_energy": "Bi 42%, S 32%"}, {"frequency_cm-1": 46, "symmetry": "A2", "relative_intensity": null, "raman_active": true, "kinetic_energy": "Bi 68%, Cu 19%"}, {"frequency_cm-1": 48, "symmetry": "B2 (∥ b)", "relative_intensity": 1, "raman_active": true, "kinetic_energy": "Cu 46%, Bi 30%"}, {"frequency_cm-1": 52, "symmetry": "B1 (∥ a)", "relative_intensity": 25, "raman_active": true, "kinetic_energy": "Bi 88%"}, {"frequency_cm-1": 52, "symmetry": "A1 (∥ c)", "relative_intensity": 4, "raman_active": true, "kinetic_energy": "Cu 65%, S 15%"}, {"frequency_cm-1": 59, "symmetry": "A2", "relative_intensity": null, "raman_active": true, "kinetic_energy": "Cu 42%, Bi 35%, S 16%"}, {"frequency_cm-1": 62, "symmetry": "B2 (∥ b)", "relative_intensity": 0, "raman_active": true, "kinetic_energy": "Bi 53%, Cu 28%, S 17%"}, {"frequency_cm-1": 65, "symmetry": "A2", "relative_intensity": null, "raman_active": true, "kinetic_energy": "S 94%"}, {"frequency_cm-1": 65, "symmetry": "B2 (∥ b)", "relative_intensity": 0, "raman_active": true, "kinetic_energy": "Bi 74%"}, {"frequency_cm-1": 67, "symmetry": "B1 (∥ a)", "relative_intensity": 52, "raman_active": true, "kinetic_energy": "Cu 50%, S 45%"}, {"frequency_cm-1": 71, "symmetry": "B2 (∥ b)", "relative_intensity": 0, "raman_active": true, "kinetic_energy": "S 57%, Bi 21%, Cu 19%"}, {"frequency_cm-1": 72, "symmetry": "A1 (∥ c)", "relative_intensity": 6, "raman_active": true, "kinetic_energy": "Bi 64%, S 27%"}, {"frequency_cm-1": 78, "symmetry": "A1 (∥ c)", "relative_intensity": 0, "raman_active": true, "kinetic_energy": "Bi 33%, Cu 30%, S 25%"}, {"frequency_cm-1": 80, "symmetry": "A1 (∥ c)", "relative_intensity": 3, "raman_active": true, "kinetic_energy": "S 40%, Bi 34%, Cu 23%"}, {"frequency_cm-1": 88, "symmetry": "B2 (∥ b)", "relative_intensity": 15, "raman_active": true, "kinetic_energy": "Cu 35%, Bi 34%, S 26%"}, {"frequency_cm-1": 94, "symmetry": "B2 (∥ b)", "relative_intensity": 0, "raman_active": true, "kinetic_energy": "K 62%, Bi 25%"}, {"frequency_cm-1": 94, "symmetry": "A1 (∥ c)", "relative_intensity": 1, "raman_active": true, "kinetic_energy": "K 78%"}, {"frequency_cm-1": 99, "symmetry": "A2", "relative_intensity": null, "raman_active": true, "kinetic_energy": "K 85%"}, {"frequency_cm-1": 108, "symmetry": "B1 (∥ a)", "relative_intensity": 52, "raman_active": true, "kinetic_energy": "K 78%, S 18%"}, {"frequency_cm-1": 109, "symmetry": "A1 (∥ c)", "relative_intensity": 0, "raman_active": true, "kinetic_energy": "Bi 38%, S 28%, Cu 25%"}, {"frequency_cm-1": 113, "symmetry": "B2 (∥ b)", "relative_intensity": 8, "raman_active": true, "kinetic_energy": "Bi 48%, K 26%, S 23%"}, {"frequency_cm-1": 121, "symmetry": "B2 (∥ b)", "relative_intensity": 8, "raman_active": true, "kinetic_energy": "K 77%"}, {"frequency_cm-1": 127, "symmetry": "A1 (∥ c)", "relative_intensity": 2, "raman_active": true, "kinetic_energy": "K 64%, Bi 28%"}, {"frequency_cm-1": 146, "symmetry": "A1 (∥ c)", "relative_intensity": 47, "raman_active": true, "kinetic_energy": "S 74%, Cu 21%", "motion": "stretches Cu–S"}, {"frequency_cm-1": 163, "symmetry": "B2 (∥ b)", "relative_intensity": 100, "raman_active": true, "kinetic_energy": "S 75%"}, {"frequency_cm-1": 170, "symmetry": "A1 (∥ c)", "relative_intensity": 47, "raman_active": true, "kinetic_energy": "S 79%, Bi 15%"}, {"frequency_cm-1": 177, "symmetry": "B1 (∥ a)", "relative_intensity": 3, "raman_active": true, "kinetic_energy": "S 99%"}, {"frequency_cm-1": 181, "symmetry": "A2", "relative_intensity": null, "raman_active": true, "kinetic_energy": "S 96%"}, {"frequency_cm-1": 199, "symmetry": "A1 (∥ c)", "relative_intensity": 19, "raman_active": true, "kinetic_energy": "S 85%"}, {"frequency_cm-1": 207, "symmetry": "B2 (∥ b)", "relative_intensity": 0, "raman_active": true, "kinetic_energy": "S 82%", "motion": "stretches Cu–S"}, {"frequency_cm-1": 219, "symmetry": "B2 (∥ b)", "relative_intensity": 1, "raman_active": true, "kinetic_energy": "S 96%"}, {"frequency_cm-1": 220, "symmetry": "A2", "relative_intensity": null, "raman_active": true, "kinetic_energy": "S 99%"}, {"frequency_cm-1": 223, "symmetry": "B1 (∥ a)", "relative_intensity": 0, "raman_active": true, "kinetic_energy": "S 99%"}, {"frequency_cm-1": 234, "symmetry": "B2 (∥ b)", "relative_intensity": 4, "raman_active": true, "kinetic_energy": "S 92%"}, {"frequency_cm-1": 235, "symmetry": "A1 (∥ c)", "relative_intensity": 3, "raman_active": true, "kinetic_energy": "S 95%"}, {"frequency_cm-1": 239, "symmetry": "A1 (∥ c)", "relative_intensity": 1, "raman_active": true, "kinetic_energy": "S 93%"}, {"frequency_cm-1": 253, "symmetry": "B2 (∥ b)", "relative_intensity": 0, "raman_active": true, "kinetic_energy": "S 93%"}, {"frequency_cm-1": 260, "symmetry": "A1 (∥ c)", "relative_intensity": 2, "raman_active": true, "kinetic_energy": "S 97%"}, {"frequency_cm-1": 266, "symmetry": "B2 (∥ b)", "relative_intensity": 0, "raman_active": true, "kinetic_energy": "S 90%"}, {"frequency_cm-1": 268, "symmetry": "B1 (∥ a)", "relative_intensity": 4, "raman_active": true, "kinetic_energy": "S 78%, Cu 22%", "motion": "stretches Cu–S"}, {"frequency_cm-1": 270, "symmetry": "A2", "relative_intensity": null, "raman_active": true, "kinetic_energy": "S 78%, Cu 21%", "motion": "stretches Cu–S"}, {"frequency_cm-1": 270, "symmetry": "B2 (∥ b)", "relative_intensity": 0, "raman_active": true, "kinetic_energy": "S 96%"}, {"frequency_cm-1": 275, "symmetry": "A1 (∥ c)", "relative_intensity": 1, "raman_active": true, "kinetic_energy": "S 95%"}]}, "structure": {"cell": {"a": 4.022, "b": 13.821, "c": 14.33}, "sites": [["K", "4a", 0, 0.1112, 0], ["Bi", "4a", 0, 0.3493, 0.2098], ["Bi", "4a", 0, 0.3817, 0.827], ["Cu", "4a", 0, 0.1486, 0.5262], ["S", "4a", 0, 0.0158, 0.78], ["S", "4a", 0, 0.2546, 0.373], ["S", "4a", 0, 0.2671, 0.6431], ["S", "4a", 0, 0.4289, 0.0065]], "relaxed_in": "r²SCAN", "starting_structure": "a measured one from the Crystallography Open Database"}, "ground_state": {"method": "r²SCAN", "program": "dft", "energy_above_hull_meV_per_atom": 1, "magnetic_order": "none"}, "notes_on_the_results": {"notes": ["The second strongest line, at 163 cm⁻¹, is 100% as strong as the strongest, so a small error could make them change places.", "The Born charges, as means over directions and each element's atoms, are 1.36 for K, 5.34 for Bi, 0.70 for Cu and −3.18 for S. A line's dipole needn't follow from the mean Born charges, since their principal values run from 1.11 to 1.70 for K, from 4.19 to 6.85 for Bi, from 0.30 to 0.98 for Cu and from −5.74 to −0.92 for S.", "Spin–orbit coupling more than halves the gap in r²SCAN, so these values, which leave it out, may be far off."]}, "run_times": {"this_property": ["r²SCAN DFPT Γ-point phonons, permittivity and Born charges with their ground state (16 atoms, 80 k-points, 363-point k-mesh for the density and further k-points of its own for the field's response): 12 s on one H100 GPU.", "r²SCAN DFPT Γ-point phonons with their ground state (16 atoms, 240 k-points): 2.5 min on 16 vCPUs (AMD EPYC).", "Together these used 40 vCPU-minutes and 12 s of an H100."]}}